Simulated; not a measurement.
{"formula": "C17H12O5", "space_group": "P2_1", "property": "band gap", "method": {"name": "HSE06, without phonons or spin–orbit coupling, but for the values that name the coupling", "program": "dft", "known_error": ""}, "notes": ["HSE06's band edges were sought on its k-mesh, at points where the ground state's bands lie at or near their edges, and where its own levels pointed to a narrower gap. So a place that symmetry doesn't fix is usually taken from those bands, and is only rough.", "Coordinates of k are in the reciprocal axes of the conventional cell."], "structure": {"cell": {"a": 5.156, "b": 19.329, "c": 6.603, "beta": 108.4}, "sites": [["C", "2a", 0.0128, 0, 0.4529], ["C", "2a", 0.0717, 0.8701, 0.6754], ["C", "2a", 0.0809, 0.4257, 0.2735], ["C", "2a", 0.108, 0.488, 0.3886], ["C", "2a", 0.1647, 0.9462, 0.4151], ["C", "2a", 0.1301, 0.2144, 0.8229], ["C", "2a", 0.1922, 0.8826, 0.5197], ["C", "2a", 0.1713, 0.1622, 0.9753], ["C", "2a", 0.2067, 0.4211, 0.1039], ["C", "2a", 0.3013, 0.7623, 0.7885], ["C", "2a", 0.2583, 0.21, 0.6669], ["C", "2a", 0.3348, 0.1058, 0.9705], ["C", "2a", 0.3523, 0.482, 0.0764], ["C", "2a", 0.3777, 0.5391, 0.1996], ["C", "2a", 0.4073, 0.8758, 0.2739], ["C", "2a", 0.4234, 0.1536, 0.6612], ["C", "2a", 0.4616, 0.1005, 0.8117], ["H", "2a", 0.0114, 0.5489, 0.6303], ["H", "2a", 0.007, 0.2591, 0.8304], ["H", "2a", 0.0767, 0.1658, 0.1001], ["H", "2a", 0.3032, 0.7264, 0.9157], ["H", "2a", 0.2633, 0.7345, 0.6381], ["H", "2a", 0.2319, 0.2506, 0.5488], ["H", "2a", 0.2926, 0.8518, 0.1225], ["H", "2a", 0.3621, 0.0656, 0.0898], ["H", "2a", 0.3739, 0.3771, 0.7016], ["H", "2a", 0.496, 0.7896, 0.8302], ["H", "2a", 0.4516, 0.48, 0.9552], ["H", "2a", 0.4776, 0.6504, 0.4607], ["O", "2a", 0.0813, 0.8095, 0.7779], ["O", "2a", 0.1942, 0.3697, -0.0113], ["O", "2a", 0.2576, 0.5424, 0.3541], ["O", "2a", 0.3089, 0.9457, 0.2764], ["O", "2a", 0.3525, 0.8397, 0.4453]], "relaxed_in": "r²SCAN+rVV10", "starting_structure": "a measured one from the Crystallography Open Database"}, "values": {"band_gap_eV": 3.24, "gap_type": "direct", "valence_top_at": "near k = (0.02, 0.08, −0.13)", "conduction_bottom_at": "near k = (0.02, 0.08, −0.13)", "least_direct_gap_eV": 3.24, "band_gap_with_spin_orbit_eV": 3.24}, "ground_state": {"method": "r²SCAN+rVV10", "program": "dft", "energy_above_hull_meV_per_atom": 285, "band_gap_eV": 2.41, "magnetic_order": "none"}, "notes_on_the_results": {"notes": ["The valence bands are as high at the zone-boundary point k = (0, 0, 0.5), to within 0.01 eV.", "Spin–orbit coupling doesn't change the gap in r²SCAN on this structure, and so is taken not to change HSE06's.", "The remaining notes are on the crystal's structure and ground state.", "Its volume ends 8% smaller than in the measured structure from which it began. The calculation leaves out thermal and zero-point expansion."]}, "run_times": {"this_property": ["HSE06 single point with band energies (68 atoms, 20 k-points, bands at 8 k-points): 2.2 min on 32 vCPUs (Intel Xeon).", "r²SCAN single point, 2 runs (68 atoms): 25 s (20 k-points) and 56 s (60 k-points) on 16 vCPUs (Intel Xeon).", "r²SCAN single point with band energies, 3 runs (68 atoms, 20 k-points): from 58 s (bands at 52 k-points) to 74 s (bands at 20 k-points) on 16 vCPUs (Intel Xeon), summing to 3.2 min.", "r²SCAN+SOC single point with band energies (68 atoms, 20 k-points, with a search for the band edges over many further k-points): 4.2 min on 16 vCPUs (Intel Xeon).", "Together these used 3.5 vCPU-hours.", "Of these, the runs added for a study of the band edges with spin–orbit coupling (methods run: r²SCAN, r²SCAN+SOC) used 2.3 vCPU-hours.", "A calculation may also rest on runs that weren't added for it."]}}